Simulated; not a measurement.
{"formula": "Sc4Au2O", "space_group": "I4/mmm", "property": "plasma frequency and Fermi velocity", "method": {"name": "r²SCAN", "program": "The DFT code and BoltzTraP2 26.3.1", "known_error": "In our tests on 28 metals, its plasma frequencies missed the measured ones by 13% in the median and were mostly too high, most of all in the magnets Fe and FeSn, at 1.7 and 2.6 times the measured."}, "notes": ["BoltzTraP2 interpolated the bands from 387 irreducible k-points. The sums over the Fermi surface are at 300 K, without spin–orbit coupling. The plasma frequency is Drude's, unscreened. All electrons are taken to have one mean free path λ, which isn't calculated. Correlations that make electrons heavier are left out.", "These are the figures of the magnetic order that is given, and can change much with that order."], "caution": "The crystal's structure or ground state is in some doubt; see the notes after the results.", "structure": {"cell": {"a": 4.315, "c": 13.904}, "sites": [["Sc", "4c", 0, 0.5, 0], ["Sc", "4e", 0, 0, 0.1779], ["Au", "4e", 0, 0, 0.3686], ["O", "2a", 0, 0, 0]], "relaxed_in": "r²SCAN", "starting_structure": "a calculated one from the Alexandria database"}, "values": {"plasma_frequency_eV": 2.96, "rms_fermi_velocity_1e5_m_per_s": 2.6, "resistivity_times_mean_free_path_1e-16_ohm_m2": 17.1, "lowest_plasma_frequency_eV": 2.0, "highest_plasma_frequency_eV": 3.34, "resistivity_times_mean_free_path_along_best_axis_1e-16_ohm_m2": 14.1, "resistivity_times_mean_free_path_along_worst_axis_1e-16_ohm_m2": 30.2, "spin_polarisation_of_current_percent": -10}, "ground_state": {"method": "r²SCAN", "program": "dft", "energy_above_hull_meV_per_atom": 90, "magnetic_order": "ferromagnetic", "kind_of_order_is_decided_in_this_method": false}, "notes_on_the_results": {"notes": ["The plasma frequency is 3.34 eV in the ab plane and 2.00 along c, with a root mean square of 2.96.", "The resistivity times λ is 14.1 × 10⁻¹⁶ Ω m² in the ab plane and 30.2 along c, with a harmonic mean of 17.1.", "The mean plasma frequency is 1.99 eV for the majority spin and 2.19 eV for the minority spin, which add in squares. In these sums the two spins have 0.43 and 0.49 states per eV and atom, with root-mean-square velocities of 2.56 and 2.64 × 10⁵ m/s. With one relaxation time, the current's spin polarisation is 10%, in favour of the minority spin.", "The remaining notes are on the crystal's structure and ground state.", "The magnetic order is undecided, since a rougher run with opposed spins, which are slight within the atomic spheres, ended near or below parallel spins and wasn't followed up. DFT often gives a metal weak moments that the real one lacks, so this one's may not be real.", "The moments vanish in a run with spin–orbit coupling, so the magnetic order that is given may exist only without it."]}, "run_times": {"this_property": ["r²SCAN single point with band energies, 5 runs (7 atoms, 800 k-points, spin-polarised): from 9 s (bands at 65 k-points) to 20 s (bands at 320 k-points) on 16 vCPUs, summing to 71 s.", "BoltzTraP2, band interpolation and Boltzmann transport, 3 runs (7 atoms): from 4 s (9 bands, 65 irreducible k-points) to 6 s (9 bands, 387 irreducible k-points) on 4 vCPUs (Intel Xeon), summing to 14 s.", "Together these used 20 vCPU-minutes."]}}